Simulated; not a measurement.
{"formula": "RbAcCr2O8", "space_group": "P-3m1", "property": "spin–orbit splittings at the band edges", "method": {"name": "r²SCAN with spin–orbit coupling", "program": "dft", "known_error": "In our tests on 11 semiconductors with no atom heavier than tellurium, r²SCAN's split-off energies were typically 5% under the measured ones (in Carrier and Wei, arXiv:cond-mat/0403409), while its gaps are usually too narrow, and its spin splittings have had only one test against measurement (Sakano et al., arXiv:1205.3005)."}, "notes": ["The bands, and so the gap, were made self-consistent with spin–orbit coupling, with no atom moved.", "The crystal has an inversion, which with time reversal keeps every level twofold, so no band's spins are split.", "The remaining notes are on the crystal's structure and ground state.", "In a chromate or an alkali metal's vanadate, the gap in r²SCAN can be too wide, as four were by 15 to 23% in our tests."], "values": {"r²SCAN_gap_without_the_coupling_eV": 3.18, "r²SCAN_gap_with_the_coupling_eV": 3.12, "valence_top_at": "Γ", "conduction_bottom_at": "Γ", "valence_spin_splitting_meV": 0, "valence_spin_splitting_coefficient_α_eV_Å": 0, "conduction_spin_splitting_meV": 0, "conduction_spin_splitting_coefficient_α_eV_Å": 0}, "structure": {"cell": {"a": 5.917, "c": 8.115}, "sites": [["Rb", "1a", 0, 0, 0], ["Cr", "2d", "1/3", "2/3", 0.2297], ["Ac", "1b", 0, 0, 0.5], ["O", "2d", "1/3", "2/3", 0.0334], ["O", "6i", 0.1811, 0.8189, 0.2982]], "relaxed_in": "r²SCAN", "starting_structure": "a calculated one from the Alexandria database"}, "ground_state": {"method": "r²SCAN", "program": "dft", "energy_above_hull_meV_per_atom": 20, "magnetic_order": "none"}, "notes_on_the_results": {"notes": ["Without the coupling, neither edge is a threefold level that lies clear of the other bands, so no split-off energy is given."]}, "run_times": {"this_property": ["r²SCAN+SOC single point with band energies (12 atoms, 36 k-points, with a search for the band edges over many further k-points): 59 s on 16 vCPUs (AMD EPYC)."]}}